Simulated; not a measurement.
{"formula": "TlSr2AtO6", "space_group": "R3", "property": "refractive index and optical absorption", "method": {"name": "r²SCAN with spin–orbit coupling, by independent particles, with the shift that would give HSE06's gap without the coupling, and without excitons, local fields or phonons", "program": "dft", "known_error": "In our tests it missed 15 measured gaps of compounds of Tl, Pb or Bi by 0.4 eV on average, mostly too low, and eight refractive indices were 4% too high."}, "notes": ["Each transition is smeared by 0.1 eV, which limits how well an onset is placed.", "In our tests on five halides of Tl or Pb, HSE06's gap with the coupling was 0.4 to 1.0 eV narrower than the measured one.", "The remaining notes are on the crystal's structure and ground state.", "Nearly all the compounds of At from which the hull is built are copies of like elements' compounds, so a missing competing phase is likelier than usual.", "Spin–orbit coupling, left out unless a result names it, is strong in At. In our r²SCAN tests it raised four astatides' formation energies by 0.2 eV per At atom, lowered KAtF₄'s by as much, and narrowed the astatides' gaps by up to 0.9 eV.", "The gap in r²SCAN is typically 20 to 30% too narrow, by our tests.", "With spin–orbit coupling a gap in r²SCAN is usually too narrow, so it needn't be nearer the real one than the gap without."], "values": {"refractive_index_at_long_wavelengths": 2.5, "electronic_permittivity": 6.24, "refractive_index_at_589_nm": 3.15, "refractive_index_at_589_nm_by_polarisation": {"across c": 3.18, "along c": 3.08}, "birefringence_at_long_wavelengths": 0.046, "birefringence_at_589_nm": 0.099, "abbe_number": null, "onset_of_direct_absorption_at_1_per_μm_eV": 2.29, "onset_above_band_gap_eV": 0.84, "onset_of_direct_absorption_at_10_per_μm_eV": 2.3, "direct_absorption_at_589_nm_per_μm": 0, "efficiency_of_an_ideal_solar_cell_0.5_μm_thick_by_direct_absorption_percent": 9.4}, "structure": {"cell": {"a": 6.036, "c": 14.757}, "sites": [["Tl", "3a", 0, 0, 0], ["Sr", "3a", 0, 0, 0.2342], ["Sr", "3a", 0, 0, 0.7356], ["At", "3a", 0, 0, 0.5031], ["O", "9b", 0.0048, 0.4111, 0.7637], ["O", "9b", 0.027, 0.6065, 0.2606]], "relaxed_in": "r²SCAN", "starting_structure": "a guess, made by putting other elements into another crystal's structure, with its cell estimated from like compounds, by learned potentials and a fit to DFT's volumes"}, "ground_state": {"method": "r²SCAN", "program": "dft", "energy_above_hull_meV_per_atom": 0, "magnetic_order": "none"}, "notes_on_the_results": {"notes": ["Every transition is moved up by 0.61 eV, which without the coupling would make the least direct gap 2.51 eV, as in HSE06. The coupling narrows r²SCAN's least direct gap by 0.22 eV, to 1.68 eV, which the shift makes 2.29 eV. It narrows r²SCAN's band gap by 0.24 eV, and the same change turns the 1.68 eV in HSE06 into 1.44 eV.", "Up to 9 eV, the mean ε₂, smoothed by 0.1 eV, has peaks of 9.6 at 2.5 eV, 6.1 at 4.3 eV, 5.9 at 5.6 eV and 3.4 at 7.2 eV.", "The mean index rises by 0.2051 from 656 to 486 nm, for an Abbe number of 10.5, which doesn't count, since the crystal absorbs at or near those wavelengths.", "Sunlight (AM1.5G) offers 31.1 mA/cm² above the band gap of 1.44 eV, of which a film 500 nm thick on a mirror, with no reflection at its front, absorbs 9.1 by direct transitions. With only the radiative loss of a perfect absorber with that gap, a film's efficiency would be 9.4%. With so indirect a gap a real film also absorbs with a phonon's help, as silicon does, and could be far more efficient.", "Without the coupling, by the same functional and shift, absorption would reach 1 per μm at 2.51 eV, which is 0.83 eV above its band gap of 1.68 eV; the index at 589 nm would be 2.74; a film's efficiency would be 7.5%."]}, "run_times": {"this_property": ["r²SCAN single point (10 atoms, 4×4×4 k-mesh): 7 s on 4 vCPUs (Intel Xeon).", "HSE06 single point with band energies (10 atoms, 98 k-points, bands at 3 k-points): 63 s on 16 vCPUs (Intel Xeon).", "r²SCAN+SOC single point with band energies (10 atoms, 4×4×4 k-mesh, with a search for the band edges over many further k-points): 2.2 min on 16 vCPUs (Intel Xeon).", "r²SCAN+SOC single point with independent-particle optics (10 atoms, 6×6×6 k-mesh, 18×18×18 k-mesh for the optics, 86 empty bands): 23 min on 32 vCPUs (Intel Xeon).", "r²SCAN single point with independent-particle optics (10 atoms, 6×6×6 k-mesh, 18×18×18 k-mesh for the optics, 43 empty bands): 7.4 min on 16 vCPUs (Intel Xeon).", "r²SCAN single point with independent-particle optics (10 atoms, 5×5×5 k-mesh, 43 empty bands, k·p interpolation between the k-points): 3.1 min on 4 vCPUs (AMD EPYC).", "Together these used 15 vCPU-hours."]}}